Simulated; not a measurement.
{"formula": "SrPtSb", "space_group": "I4_1md", "property": "electric field gradients and quadrupole couplings", "method": {"name": "r²SCAN+rVV10", "program": "dft", "known_error": "These runs use's own PAW data, which differ from the ground state's."}, "notes": ["The gradients are for atoms at rest. Vzz is the tensor's principal value of largest size. A coupling is the size of eQVzz/h, for the isotope's tabulated quadrupole moment Q (Stone, IAEA, INDC(NDS)-0833, 2021).", "Spin–orbit coupling is left out, which can move the gradients at and beside Pt and Sb. In our tests it moved some heavy elements' by next to nothing, and Bi's in Bi₂Se₃ by over half.", "We haven't compared a gradient at Pt with measurement, so the known error doesn't cover it."], "caution": "Some of these results are doubtful; see the notes after them.", "values": {"sites": {"Sr": {"Vzz_1e21_V_per_m2": -0.71, "asymmetry": 0.98, "isotope": "87Sr", "quadrupole_coupling_size_MHz": 5.22, "highest_NQR_line_MHz": 0.799}, "Pt": {"Vzz_1e21_V_per_m2": 30.8, "asymmetry": 0.06, "Vzz_axis": "at right angles to c"}, "Sb": {"Vzz_1e21_V_per_m2": -3.73, "asymmetry": 0.55, "isotope": "121Sb", "quadrupole_coupling_size_MHz": 48.9, "highest_NQR_line_MHz": 13.9}}}, "structure": {"cell": {"a": 4.476, "c": 15.806}, "sites": [["Sr", "4a", 0, 0, 0], ["Pt", "4a", 0, 0, 0.4184], ["Sb", "4a", 0, 0, 0.5832]], "relaxed_in": "r²SCAN+rVV10", "starting_structure": "a calculated one from the Alexandria database"}, "ground_state": {"method": "r²SCAN+rVV10", "program": "dft", "energy_above_hull_meV_per_atom": 0, "magnetic_order": "none"}, "notes_on_the_results": {"notes": ["Among the atoms of Pt, Vzz lies along 2 different directions.", "By Löwdin's projections in the DFT code, Pt's d orbitals hold 9.15 electrons, and dxy + dx²−y² − (dxz + dyz)/2 − dz² is −0.18, with z along the axis of Vzz. These counts move charge from anions to cations, so they compare only between sites with like neighbours, and to about 0.03 electron. A positive imbalance makes Vzz more positive, but uneven p orbitals, which aren't counted, often outweigh it.", "The gradient at Pt is what is left of large parts that cancel.", "At Sr and Sb, a coarser mesh of k-points may change the gradient by up to a quarter, or by 0.04 × 10²¹ V/m² where it is small.", "Where the asymmetry is near 1, Vzz's sign and axis say little."]}, "run_times": {"this_property": ["r²SCAN+rVV10 single point with electric field gradients (6 atoms, 2,700 k-points): 53 s on 4 vCPUs (Intel Xeon).", "r²SCAN+rVV10 single point with electric field gradients on a coarser k-mesh as a check (6 atoms, 1,200 k-points): 98 s on 4 vCPUs (Intel Xeon).", "r²SCAN+rVV10 single point (6 atoms, 576 k-points): 27 s on 4 vCPUs (AMD EPYC).", "Together these used 12 vCPU-minutes."]}}